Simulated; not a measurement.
{"formula": "Zr4PdGe", "space_group": "P4/mcc", "property": "relaxed structure and formation energy", "method": {"name": "r²SCAN", "program": "dft", "known_error": "On alloys and other crystals with few anions or none in our tests, it missed measured formation enthalpies by 0.05 eV per atom and volumes by 1.5% on average. Its competing phases and elements may have used any of our builds. Put on one zero, their energies agreed within 0.13 meV per atom in nine of ten, but about one magnetic run in fifty ended in another state."}, "notes": ["A learned potential took the relaxation's first steps, and DFT finished it. No distortion of lower symmetry was looked for, except any that an order of spins or orbitals brings, so the crystal may be unstable against one.", "The hull is built from a list of measured and predicted phases of these elements, in the same method. Most of those were relaxed by a learned potential and then loosely by DFT, which in a few left the potential's cell as it was.", "In our tests the cohesive energies of 22 transition metals missed by 0.4 eV per atom on average, and a compound carries its elements' errors in proportion.", "The states at the Fermi level are averaged over about 0.1 eV.", "The formation energy is relative to ω-Zr (lower in r²SCAN than its usual form), fcc Pd (ferromagnetic in r²SCAN, unlike the real metal; the moments lower that metal by about 10 meV per Pd atom) and diamond Ge.", "Our list of phases has no other structure of this formula, so none was compared."], "caution": "Some of these results are doubtful; see the notes after them.", "values": {"formation_energy_eV_per_atom": -0.611, "energy_above_hull_meV_per_atom": 37, "cohesive_energy_eV_per_atom": 5.73, "band_gap_eV": 0.0, "states_at_fermi_level_per_eV_per_atom": 0.68, "unenhanced_sommerfeld_coefficient_mJ_per_K2_per_mol_of_atoms": 1.59, "density_g_per_cm3": 7.46, "volume_Å3_per_atom": 20.19, "magnetic_order": "antiferromagnetic", "kind_of_order_is_decided_in_this_method": false, "net_moment_μB_per_formula_unit": 0.0, "dimensions_of_bonding": 3, "is_polar": false, "nearest_neighbours_Å": {"Ge–Ge": 2.71, "Pd–Pd": 2.71, "Zr–Ge": 2.86}, "neighbours": {"Zr": "2 Ge at 2.86 Å, 2 Pd at 2.87 Å and 11 Zr at 2.96 to 3.57 Å", "Pd": "2 Pd at 2.71 Å and 8 Zr at 2.87 Å", "Ge": "2 Ge at 2.71 Å and 8 Zr at 2.86 Å"}, "lowest_mixture_of_other_formulas": [{"formula": "Zr2Ge", "space_group": "I4/mcm", "share_of_atoms": 0.5, "formation_energy_eV_per_atom": -0.806, "structure_is_by_analogy": true}, {"formula": "Zr2Pd", "space_group": "I4/mmm", "share_of_atoms": 0.5, "formation_energy_eV_per_atom": -0.49, "structure_is_from": "the Materials Project"}], "energy_above_that_mixture_meV_per_atom": 37}, "structure": {"cell": {"a": 6.68, "c": 5.428}, "sites": [["Zr", "8m", 0.1576, 0.3439, 0], ["Pd", "2a", 0, 0, 0.25], ["Ge", "2c", 0.5, 0.5, 0.25]], "relaxed_in": "r²SCAN", "before_relaxation": {"source": "a calculated one from the Alexandria database", "space_group": "P4/mcc", "cell": {"a": 6.693, "c": 5.464}, "sites": [["Zr", "8m", 0.158, 0.3442, 0], ["Pd", "2a", 0, 0, 0.25], ["Ge", "2c", 0.5, 0.5, 0.25]]}}, "notes_on_the_results": {"notes": ["The magnetic order is undecided, since the lowest states are too close to rank with confidence. DFT often gives a metal weak moments that the real one lacks, so this one's may not be real."]}, "run_times": {"relaxation_and_ground_state": ["The learned potential PET-MAD, first guess at the structure, which DFT may not use (12 atoms): 13 s on 4 vCPUs (AMD EPYC).", "r²SCAN single point, 7 runs (12 atoms): from 11 s (128 k-points, light settings) to 98 s (128 k-points, spin-polarised, light settings) on 4 vCPUs (AMD EPYC), summing to 4.0 min.", "r²SCAN single point, 4 runs (spin-polarised): from 12 s (12 atoms, 128 k-points, light settings) to 32 s (24 atoms, 180 k-points) on 16 vCPUs (AMD EPYC), summing to 81 s.", "r²SCAN relaxation (12 atoms, 160 k-points, spin-polarised, 7 steps): 21 s on 16 vCPUs (AMD EPYC).", "r²SCAN single point with band energies (24 atoms, 180 k-points, bands at 72 k-points, spin-polarised): 63 s on 16 vCPUs (AMD EPYC).", "Together these used 61 vCPU-minutes."]}}